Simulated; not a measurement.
{"formula": "Cu3GaTe4", "space_group": "R3m", "property": "electric field gradients and quadrupole couplings", "method": {"name": "r²SCAN+rVV10", "program": "dft", "known_error": "In our tests on 74 crystals, 83 quadrupole couplings of various elements lay typically 10% from the measured ones, and within 25% four times in five, though small ones can be far off."}, "notes": ["Spin–orbit coupling is left out, which can move the gradients at and beside Te. In our tests it moved some heavy elements' by next to nothing, and Bi's in Bi₂Se₃ by over half."], "caution": "Some of these results are doubtful; see the notes after them.", "structure": {"cell": {"a": 4.168, "c": 41.022}, "sites": [["Cu", "3a", 0, 0, 0], ["Cu", "3a", 0, 0, 0.2523], ["Cu", "3a", 0, 0, 0.5055], ["Ga", "3a", 0, 0, 0.7464], ["Te", "3a", 0, 0, 0.1905], ["Te", "3a", 0, 0, 0.4425], ["Te", "3a", 0, 0, 0.6838], ["Te", "3a", 0, 0, 0.9384]], "relaxed_in": "r²SCAN+rVV10", "starting_structure": "a calculated one from the Alexandria database"}, "values": {"sites": null}, "ground_state": {"method": "r²SCAN+rVV10", "program": "dft", "energy_above_hull_meV_per_atom": 52, "magnetic_order": "none"}, "notes_on_the_results": {"notes": ["The gradients are for atoms at rest. Vzz is the tensor's principal value of largest size, in 10²¹ V/m², and η its asymmetry. C_Q is the size of eQVzz/h, for ⁶³Cu, which has spin 3/2 and Q = −220 mb (Stone, IAEA, INDC(NDS)-0833, 2021). A site's number counts its element's sites in the structure's order. None is given as a value, since a gradient at Cu didn't settle.", "The gradient at Cu1 didn't settle, since its Vzz of about +0.49 changes by 0.19 on a coarser mesh of k-points.", "At Cu2, Vzz = −0.84 along c (towards a neighbouring Te) and η = 0, so ⁶³Cu has C_Q = 4.48 MHz and its NQR line at 2.24 MHz. A coarser mesh of k-points changes it by 24%.", "At Cu3, Vzz = +1.07 along c (towards a neighbouring Te) and η = 0, so ⁶³Cu has C_Q = 5.71 MHz and its NQR line at 2.85 MHz. A coarser mesh of k-points changes it by 5%.", "By Löwdin's projections, Cu2's d orbitals hold 9.71 electrons, and dxy + dx²−y² − (dxz + dyz)/2 − dz² is −0.01, with z along the axis of Vzz; Cu3's d orbitals hold 9.74 electrons, and dxy + dx²−y² − (dxz + dyz)/2 − dz² is −0.04, with z along the axis of Vzz. These counts move charge from anions to cations, so they compare only between sites with like neighbours, and to about 0.03 electron. A positive imbalance makes Vzz more positive, but uneven p orbitals, which aren't counted, often outweigh it.", "Vzz at other sites: Ga −4.99, Te1 −5.52, Te2 −12.2, Te3 +36.9, Te4 −5.47.", "At another element's site that isn't called unsure, a coarser mesh of k-points may change the gradient by up to a quarter, or by 0.04 × 10²¹ V/m² where it is small.", "The remaining notes are on the crystal's structure and ground state.", "Another structure of this formula, one from Alexandria in space group Pmn2_1, lies 34 meV per atom below the crystal."]}, "run_times": {"this_property": ["r²SCAN+rVV10 single point with electric field gradients, 2 runs (8 atoms): 18 s (1,024 k-points) and 35 s (2,000 k-points) on 16 vCPUs (AMD EPYC).", "r²SCAN+rVV10 single point (8 atoms, 432 k-points): 50 s on 4 vCPUs (Intel Xeon).", "Together these used 17 vCPU-minutes."]}}